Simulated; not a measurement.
{"formula": "La3Pd2Sn2", "space_group": "Pbcm", "property": "relaxed structure and formation energy", "method": {"name": "r²SCAN", "program": "dft", "known_error": "On alloys and other crystals with few anions or none in our tests, it missed measured formation enthalpies by 0.05 eV per atom and volumes by 1.5% on average. Its competing phases and elements may have used any of our builds. Put on one zero, their energies agreed within 0.13 meV per atom in nine of ten, but about one magnetic run in fifty ended in another state."}, "notes": ["A learned potential took the relaxation's first steps, and DFT finished it. No distortion of lower symmetry was looked for, except any that an order of spins or orbitals brings, so the crystal may be unstable against one.", "The values with spin–orbit coupling rest on a further run, with no atom moved and the spins started along c. All the others leave it out.", "The hull is built from a list of measured and predicted phases of these elements, in the same method. Most of those were relaxed by a learned potential and then loosely by DFT, which in a few left the potential's cell as it was.", "In our tests the cohesive energies of 22 transition metals missed by 0.4 eV per atom on average, and a compound carries its elements' errors in proportion.", "The states at the Fermi level are averaged over about 0.1 eV.", "A label such as La1 counts that element's sites, in the structure's order.", "The formation energy is relative to double hcp La, fcc Pd (ferromagnetic in r²SCAN, unlike the real metal; the moments lower that metal by about 10 meV per Pd atom) and grey Sn.", "Our list of phases has no other structure of this formula, so none was compared.", "r²SCAN puts grey tin, the reference for Sn, about 0.1 eV per atom too far below white tin, the metal (against the real difference in Mehl et al., arXiv:2010.07168). So a metal's formation energy can be about 0.1 eV too high for each Sn atom, as our fit to measured intermetallics also finds, with a wide scatter. That changes its energy above the hull only where elemental Sn is a competing phase."], "caution": "Some of these results are doubtful; see the notes after them.", "structure": {"cell": {"a": 6.073, "b": 8.773, "c": 13.958}, "sites": [["La", "4d", 0.1361, 0.24, 0.25], ["La", "8e", 0.3429, 0.5997, 0.0985], ["Pd", "8e", 0.1183, 0.5442, 0.5893], ["Sn", "4c", 0.1804, 0.25, 0], ["Sn", "4d", 0.3612, 0.892, 0.25]], "relaxed_in": "r²SCAN", "before_relaxation": {"source": "a calculated one from the Alexandria database", "space_group": "Pbcm", "cell": {"a": 6.003, "b": 8.777, "c": 14.145}, "sites": [["La", "4d", 0.1351, 0.24, 0.25], ["La", "8e", 0.3421, 0.6014, 0.0975], ["Pd", "8e", 0.1186, 0.5433, 0.5919], ["Sn", "4c", 0.1813, 0.25, 0], ["Sn", "4d", 0.3674, 0.8929, 0.25]]}}, "values": {"formation_energy_eV_per_atom": -0.944, "energy_above_hull_meV_per_atom": 9, "cohesive_energy_eV_per_atom": 4.73, "band_gap_eV": 0.0, "states_at_fermi_level_per_eV_per_atom": 0.47, "unenhanced_sommerfeld_coefficient_mJ_per_K2_per_mol_of_atoms": 1.11, "density_g_per_cm3": 7.74, "volume_Å3_per_atom": 26.56, "magnetic_order": "ferromagnetic", "kind_of_order_is_decided_in_this_method": false, "net_moment_μB_per_formula_unit": 0.83, "formation_energy_with_spin_orbit_eV_per_atom": -0.943, "band_gap_with_spin_orbit_eV": 0.0, "states_at_fermi_level_with_spin_orbit_per_eV_per_atom": 0.47, "dimensions_of_bonding": 3, "is_polar": false, "nearest_neighbours_Å": {"Pd–Sn": 2.74, "La–Pd": 3.0, "La–Sn": 3.3}, "neighbours": {"La1": "5 Sn at 3.30 to 3.50 Å, 4 Pd (2 at 3.32 and 2 at 3.36 Å) and 6 La (2 at 3.80 and 4 at 4.00 Å)", "La2": "4 Pd at 3.00 to 3.51 Å, 5 Sn at 3.32 to 3.71 Å and 5 La at 3.78 to 4.00 Å", "Pd": "3 Sn (1 at 2.74, 1 at 2.85 and 1 at 2.89 Å), 1 Pd at 2.98 Å and 6 La at 3.00 to 3.51 Å", "Sn1": "4 Pd (2 at 2.85 and 2 at 2.89 Å) and 6 La (2 at 3.47 and 4 at 3.50 Å) [2 more La at 3.71 Å]", "Sn2": "2 Pd at 2.74 Å (110° apart) and 7 La at 3.30 to 3.34 Å"}, "lowest_mixture_of_other_formulas": [{"formula": "La3PdSn2", "space_group": "Pnma", "share_of_atoms": 0.429, "formation_energy_eV_per_atom": -0.939, "structure_is_from": "Alexandria"}, {"formula": "La2Pd2Sn", "space_group": "P4/mbm", "share_of_atoms": 0.357, "formation_energy_eV_per_atom": -0.951, "structure_is_by_analogy": true}, {"formula": "LaPdSn", "space_group": "P-62m", "share_of_atoms": 0.214, "formation_energy_eV_per_atom": -0.985, "structure_is_from": "the Materials Project"}], "energy_above_that_mixture_meV_per_atom": 9}, "notes_on_the_results": {"notes": ["The magnetic order is undecided, since a rougher run with opposed spins, which are slight within the atomic spheres, ended near or below parallel spins and wasn't followed up. DFT often gives a metal weak moments that the real one lacks, so this one's may not be real."]}, "run_times": {"relaxation_and_ground_state": ["The learned potential PET-MAD, first guess at the structure, which DFT may not use (28 atoms): 18 s on 4 vCPUs (AMD EPYC).", "r²SCAN single point (28 atoms, 12 k-points, spin-polarised): 41 s on 4 vCPUs (Intel Xeon).", "r²SCAN single point, 10 runs: from 14 s (28 atoms, 48 k-points, light settings) to 2.2 min (56 atoms, 24 k-points, spin-polarised, light settings) on 16 vCPUs (Intel Xeon), summing to 9.7 min.", "r²SCAN relaxation, 2 runs (28 atoms, 60 k-points): 47 s (6 steps) and 2.0 min (spin-polarised, 5 steps) on 16 vCPUs (Intel Xeon).", "r²SCAN single point with band energies (28 atoms, 120 k-points, bands at 84 k-points, spin-polarised): 3.5 min on 16 vCPUs (Intel Xeon).", "r²SCAN single point with density of states (28 atoms, 32 k-points, 256-point k-mesh for the density of states, spin-polarised): 4.7 min on 16 vCPUs (Intel Xeon).", "r²SCAN+SOC single point with density of states (28 atoms, 32 k-points, 256-point k-mesh for the density of states): 9.8 min on 16 vCPUs (Intel Xeon).", "Together these used 8.2 vCPU-hours."]}}